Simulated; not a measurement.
{"property": "core-level binding energies and their shifts (XPS)", "surface": "bare Al(111)", "species": "What this step leaves on the surface.", "step": "Dissociative adsorption, on bare Al(111): O₂ dissociates at its O–O bond", "equation": "O₂ → O* + O*", "notation": "A star marks what is bound to the surface.", "molecules": ["O₂, oxygen"], "structure_from": "r²SCAN+rVV10 in our DFT code relaxed it, after a search with a learned potential. In that functional the step's energy is -9.47 eV, where a negative one is downhill. That doesn't show that the step occurs, and the product may have lower forms.", "series": ["Core levels after a step on several surfaces: O₂ dissociates at its O–O bond, changing the surface"], "slab": "The slab was cut from the bulk crystal, with 4 atomic layers. The lowest 2 are held at the bulk's places. Here its cell has 64 Al and 2 O in all, on 1.10 nm², which makes 0.91 of the added species per nm².", "definition": "A binding energy is the energy that takes one electron out of that atom's core shell, with the other electrons relaxed and the nuclei held, as in the main line of an X-ray photoelectron spectrum (XPS). It counts from the Fermi level. For a shift from a gas, the clean face's work function is added. A shift is this line less the other, so that a positive one is a higher binding energy. Its initial-state part is the change in the depth of the shell's Kohn–Sham level without a hole, and its final-state part is the rest, which is negative where the hole is better screened. Satellites, multiplets and vibrations are left out.", "method": "Plane-wave PAW DFT in VASP 6.6.1, in r²SCAN, RPBE and PBEsol, all on that one structure, with a cutoff of 450 eV, real-space projectors, Gaussian smearing of 0.15 eV, a Γ-centred 3×3 mesh, and the Coulomb kernel cut off across the vacuum. The PAW files are Al_GW and O. Each energy is the difference of two self-consistent total energies, with and without the hole (ΔSCF). The hole is spherical and has no spin, and the rest of the core is frozen. The runs have no spin. The electron goes to the Fermi level. Our own classical correction, for a charge and its mirror image with the calculated dipole, takes out the repulsion of the hole's periodic images. Charges are Bader's, from critic2, and count the hole's own. They're only a rough guide to a shift, since a hole makes its atom's basin swell, and the border between two atoms of one element moves easily. So a species' gain of Bader electrons overstates what the hole draws from the slab, most of all where its atom is bonded to the surface. A bond here is a distance within about 0.4 Å of the sum of two covalent radii.", "scale": "The calculation gives only differences, so each functional is made to match one measured line of each element, which no shift depends on: O 1s at 539.9 eV in H2O gas (as given by Ozaki et al., 2016); Al 2p3/2 at 72.7 eV from the Fermi level in aluminium (as given by Preobrajenski et al., 2021).", "known_errors": "Our lab check was on faces of metals, clean and with atoms or small molecules. r²SCAN missed 19 measured shifts of the substrate's own top atoms by 0.07 eV on average, or 20% of their mean size (RPBE by 0.06 eV and PBEsol by 0.06 eV), and by 0.1 at most, and had the right sign in 15 of the 15 of 0.2 eV or more. It missed 34 binding energies by 0.20 eV on average, or 0.05% (RPBE by 0.26 eV and PBEsol by 0.27 eV), and by 0.7 at most. In a change of those from one species or surface to another it missed by 0.29 eV, or 23% of the changes' mean size. That met our own marks. It had no case like this one, with such a species on this sort of substrate, so these values' errors may be larger. On the molecules by which we chose the PAW files, r²SCAN's shifts differed on average from those of all-electron PySCF, whose whole core relaxes, by 0.03 eV for O (2%; 8 molecules; 0.05 eV in the final-state part alone) and 0.15 eV for Al (6%; 6 molecules; 0.09 eV in the final-state part alone). In tests on Al, Cu or Ru, a line moved by 0.02 eV on average and 0.07 at most with the holes twice as far apart, at the same coverage (6 holes, in PBEsol); by 0.01 eV on average and 0.02 at most with a finer k-mesh (6 holes, in PBEsol); by 0.04 eV on average and 0.14 at most with a cutoff of 600 eV and exact projectors (6 holes, in r²SCAN). At the top of a tall species the holes' distance moved one by 0.11 eV. No thicker slab of a metal was tested. No shift of a surface species from a free molecule was checked against measurements, and such a one also has the error of the face's vacuum level. The lines are for this coverage, and include the field of the species in the other cells. In three PBEsol tests outside metals, a quarter of the coverage moved a line by 0.14 to 0.37 eV, or 14 to 27% of the species' change to the vacuum level. A line also depends on its structure: bonds 0.02 Å shorter moved one molecule's Hf 4f by 0.22 eV.", "substrate": {"about": "Its own lines are of a hole in a supercell of 64 atoms of the bulk crystal, at the slab's calculated lattice. The scales' crystals have lattices of their own, so even a pure metal's line can differ a little from the one that sets its scale.", "binding_energy_eV": {"Al 2p3/2": {"r²SCAN": 72.65, "RPBE": 72.64, "PBEsol": 72.64}}, "clean_face's_work_function_eV": {"r²SCAN": 4.07, "RPBE": 3.97, "PBEsol": 4.1}, "work_function_with_the_species_in_r²SCAN_eV": 4.02}, "lines": [{"line": "O 1s", "atom": "O1", "which_is": "O, bonded to 3 Al of the surface", "atoms_like_it_with_itself": 2, "bond_lengths_ang": {"surface Al": [1.82, 1.84, 1.84]}, "height_over_the_clean_face's_outermost_heavy_atom_ang": 0.8, "binding_energy_eV": {"r²SCAN": 530.99, "RPBE": 530.91, "PBEsol": 531.12}, "shifts": [{"from": "free H2O's O bonded to 2 H", "eV": {"r²SCAN": -4.84, "RPBE": -5.02, "PBEsol": -4.68}, "initial-state_part_in_r²SCAN_eV": 0.33, "final-state_part_in_r²SCAN_eV": -5.17}], "in_r²SCAN": {"bader_charge_without_and_with_the_hole_e": [-1.75, -1.07], "species'_gain_of_bader_electrons_with_the_hole": 0.33, "correction_for_the_hole's_images_already_included_eV": 0.0}}, {"line": "Al 2p3/2", "atom": "Al2", "which_is": "surface Al bonded to 9 Al, and to 2 O of the species", "atoms_like_it_with_itself": 1, "bond_lengths_ang": {"Al": "2.77 to 3.02", "species O": [1.82, 1.82]}, "height_over_the_clean_face's_outermost_heavy_atom_ang": 0.1, "binding_energy_eV": {"r²SCAN": 73.59, "RPBE": 73.56, "PBEsol": 73.53}, "shifts": [{"from": "the substrate's own line", "eV": {"r²SCAN": 0.94, "RPBE": 0.92, "PBEsol": 0.89}, "initial-state_part_in_r²SCAN_eV": 0.52, "final-state_part_in_r²SCAN_eV": 0.42}], "in_r²SCAN": {"bader_charge_without_and_with_the_hole_e": [1.35, 0.48], "correction_for_the_hole's_images_already_included_eV": 0.0}}, {"line": "Al 2p3/2", "atom": "Al3", "which_is": "surface Al bonded to 9 Al, and to O of the species", "atoms_like_it_with_itself": 4, "bond_lengths_ang": {"Al": "2.76 to 3.00", "species O": [1.84]}, "height_over_the_clean_face's_outermost_heavy_atom_ang": 0.0, "binding_energy_eV": {"r²SCAN": 73.06, "RPBE": 73.07, "PBEsol": 73.07}, "shifts": [{"from": "the substrate's own line", "eV": {"r²SCAN": 0.41, "RPBE": 0.42, "PBEsol": 0.43}, "initial-state_part_in_r²SCAN_eV": 0.31, "final-state_part_in_r²SCAN_eV": 0.1}], "in_r²SCAN": {"bader_charge_without_and_with_the_hole_e": [0.64, -0.62], "range_of_the_like_atoms'_initial-state_shifts_from_this_one_eV": [0.0, 0.09], "correction_for_the_hole's_images_already_included_eV": 0.0}}], "agreement_of_the_functionals": {"shifts_whose_sign_they_agree_on": 3, "shifts_whose_sign_they_disagree_on": 0, "their_mean_span": "0.13 eV, or 7% of the shifts' mean size"}, "clean_face's_top_atoms'_binding_energies_in_r²SCAN_eV": ["Al bonded to 9 Al, 0.0 Å deep: 72.58", "Al bonded to 12 Al, 2.3 Å deep: 72.63"], "structure": {"about": "In Å, with z along the outward normal. The atoms with lines are numbered, and the rest of the species and the slab's nearest atoms follow.", "cell_ang": [[11.281, 0.0, 0.0], [-5.641, 9.77, 0.0], [0.0, 0.0, 18.0]], "atoms": ["O1 0.00 0.00 0.00", "Al2 -0.12 -1.71 -0.63", "Al3 2.88 -1.64 -0.77", "O 1.42 -2.46 0.00", "Al 1.41 -4.14 -0.74", "Al -1.46 0.83 -0.74", "Al 1.44 0.86 -0.77", "Al 5.63 -1.64 -0.74", "Al -1.46 -4.12 -0.79", "Al -2.88 -1.66 -0.79", "Al 4.21 0.79 -0.73", "Al 4.25 -0.82 -3.08", "Al 4.27 -4.10 -0.82", "Al 2.83 -3.28 -3.08", "Al 1.42 -0.82 -3.07", "Al -0.01 -3.26 -3.06", "Al -1.41 -0.83 -3.06", "Al 5.64 -6.48 -0.82", "Al 5.63 -8.14 -3.08"]}, "run_times": ["the ground state of a slab in VASP, in PBEsol and then RPBE and then r²SCAN (66 atoms): 323 s on 16 vCPUs (Intel Xeon).", "a core hole of a slab in VASP, in PBEsol and then RPBE and then r²SCAN, 3 runs (66 atoms): 382 to 497 s each on 16 vCPUs (AMD EPYC, Intel Xeon)."]}